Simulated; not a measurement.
{"material": "amorphous Nb₀.₆Si₀.₄O₂.₃ on Ge", "family": "amorphous insulators on silicon, germanium and other cubic channels", "design": {"channel": "Ge", "host": "Nb", "guest": "Si", "share": 0.4, "nitrogen": 0}, "what": "one cell of amorphous Nb₀.₆Si₀.₄O₂.₃", "formula": "Nb18O69Si12", "method": "Quenched from the melt with the learned potential PET-MAD, which also gave the vibrations, and relaxed with its cell in r²SCAN (our DFT code). The gap with vibrations is from one snapshot, so its difference from the gap at rest is noisy. A gap is at Γ. It passes over one filled level for every 20 anions, and up to as many empty ones that are spread over fewer than ten atoms. The number of empty levels that are passed over is 0 in r²SCAN, 0 in HSE06, and in dielectric-dependent PBE0 0 at rest and 3 in the snapshot. So those four gaps may not all end on the same level. With no empty level passed over in each, and the same filled ones, the gaps would be 3.59, 4.64, 5.71 and 5.29 eV. Our DFT code is version 0.2.0, and VASP is version 6.6.1, in our patched build r10. PET-MAD gives forces in two ways, as the gradient of its energy and by a quicker direct prediction, which needn't agree with it. This cell was quenched with the gradient, and the glasses in the method's own check against measurements with the direct forces. The optical permittivity is from r²SCAN in VASP.", "check_against_measurements": {"summary": "This method failed its check, against internal photoemission from one group on 12 channels and photoemission from seven groups on silicon. Between channels, a change in the insulator's conduction edge over the channel's valence edge was 0.68 eV off (root mean square), where 0.5 was allowed and predicting no change gives 0.70. A change of insulator was 0.69 eV off for electrons, against 0.64, and 0.87 for holes, against 0.92. Without silica, both were about twice as far off as predicting no change. Against internal photoemission, the conduction edges of insulators other than silica lay 0.5 eV too low on silicon, on average, and 0.5 eV too high on germanium. Barriers for holes were 0.7 eV too high on average, and Al₂O₃'s and HfO₂'s on silicon 0.9 to 2.3 eV too high. Nine of the alloy channels weren't compared, SiGe among them. The channel's gap, which the barrier for electrons subtracts, is unchecked, as are the density, the permittivity and the bonds.", "properties": {}}, "caveats": ["By our own rule, a cell is partly crystallised if its cations' strongest Bragg peak is over half a perfect crystal's. Glassy ones have 0.15 to 0.4 of it, and some lie between.", "The hybrid's gaps of these glasses can miss those of real films by about 2 eV either way. Silica's is 9.9 eV against a measured 8.9 (Afanas'ev and Stesmans, 2000)."], "quench_ps": 13.8, "partly_crystallised": false, "density_g_cm3": 3.41, "optical_permittivity_zz": 3.53, "gap_ev": {"r2scan": 3.588, "hse06": 4.639, "dielectric_dependent_pbe0": 5.713, "dielectric_dependent_pbe0_with_vibrations": 5.523}, "cations": {"Nb": {"anions_around": 5.333, "median_bond_angstrom": 1.94}, "Si": {"anions_around": 4.083, "median_bond_angstrom": 1.624}}, "largest_force_left_ev_angstrom": 0.111, "structure_from_learned_potential": {"lattice_angstrom": [[11.548, 0.0, 0.0], [0.0, 11.548, 0.0], [0.0, 0.0, 11.548]], "sites_fractional": [["O", 0.3324, 0.709, 0.68], ["O", 0.4483, 0.7871, 0.1914], ["O", 0.0707, 0.1928, 0.7991], ["Nb", 0.5441, 0.2366, 0.9563], ["Nb", 0.2361, 0.225, 0.3455], ["O", 0.7627, 0.833, 0.2547], ["Si", 0.9532, 0.2807, 0.3534], ["Nb", 0.7749, 0.1558, 0.1702], ["O", 0.2145, 0.5216, 0.4039], ["O", 0.2794, 0.1484, 0.7228], ["Si", 0.3149, 0.8207, 0.1516], ["O", 0.3564, 0.7202, 0.401], ["O", 0.6614, 0.5349, 0.0698], ["Nb", 0.3527, 0.0862, 0.0712], ["O", 0.0804, 0.2368, 0.3968], ["O", 0.8375, 0.0712, 0.0675], ["O", 0.8593, 0.2942, 0.4552], ["O", 0.3406, 0.3367, 0.4084], ["O", 0.6813, 0.1966, 0.5759], ["O", 0.2698, 0.7064, 0.0845], ["Nb", 0.3142, 0.0365, 0.603], ["Si", 0.2779, 0.5793, 0.6805], ["O", 0.7557, 0.4048, 0.6261], ["O", 0.9076, 0.3564, 0.8413], ["O", 0.0904, 0.5923, 0.2137], ["O", 0.9812, 0.4043, 0.2876], ["O", 0.9878, 0.5315, 0.4968], ["O", 0.2776, 0.9149, 0.4895], ["Nb", 0.5919, 0.9191, 0.2276], ["O", 0.3082, 0.9268, 0.0634], ["Si", 0.7956, 0.2797, 0.5787], ["O", 0.4836, 0.0576, 0.9681], ["Nb", 0.7369, 0.5651, 0.6658], ["O", 0.1967, 0.3419, 0.2212], ["Nb", 0.5987, 0.556, 0.9137], ["Si", 0.34, 0.469, 0.4532], ["Si", 0.2063, 0.193, 0.8366], ["O", 0.6654, 0.2248, 0.0525], ["O", 0.6452, 0.6027, 0.2855], ["Nb", 0.0756, 0.5983, 0.3757], ["O", 0.0866, 0.506, 0.8612], ["O", 0.446, 0.5921, 0.9756], ["Si", 0.2531, 0.8141, 0.3983], ["Si", 0.979, 0.2843, 0.7457], ["Nb", 0.4828, 0.6547, 0.311], ["Si", 0.023, 0.5144, 0.6341], ["O", 0.7525, 0.9874, 0.6228], ["O", 0.0227, 0.9085, 0.9702], ["O", 0.6214, 0.8962, 0.0712], ["O", 0.8553, 0.8006, 0.4814], ["O", 0.6852, 0.054, 0.2633], ["O", 0.2588, 0.9244, 0.7117], ["O", 0.6305, 0.9577, 0.8014], ["O", 0.2406, 0.119, 0.9516], ["O", 0.7505, 0.3554, 0.2202], ["O", 0.5517, 0.3912, 0.9082], ["Si", 0.3446, 0.5884, 0.0699], ["Nb", 0.7552, 0.7243, 0.3646], ["O", 0.9504, 0.6741, 0.9224], ["O", 0.2995, 0.5283, 0.8081], ["Si", 0.2132, 0.4582, 0.8921], ["O", 0.7102, 0.6206, 0.5218], ["O", 0.9144, 0.5653, 0.7059], ["O", 0.3364, 0.4895, 0.5908], ["O", 0.2419, 0.3246, 0.8679], ["O", 0.5815, 0.7968, 0.3611], ["O", 0.9109, 0.187, 0.261], ["O", 0.2677, 0.1351, 0.4834], ["O", 0.2438, 0.4922, 0.0302], ["O", 0.0446, 0.3773, 0.6592], ["O", 0.2755, 0.129, 0.2242], ["O", 0.4105, 0.84, 0.856], ["O", 0.891, 0.5149, 0.0826], ["O", 0.8623, 0.6132, 0.3054], ["O", 0.4022, 0.5629, 0.1958], ["O", 0.9736, 0.8651, 0.7203], ["O", 0.1919, 0.7613, 0.8507], ["Nb", 0.8372, 0.8512, 0.6343], ["Nb", 0.5571, 0.879, 0.9173], ["O", 0.5843, 0.1811, 0.7958], ["O", 0.767, 0.5345, 0.8711], ["O", 0.1414, 0.5894, 0.6467], ["O", 0.7567, 0.742, 0.7084], ["Nb", 0.6208, 0.0814, 0.6773], ["O", 0.6143, 0.7309, 0.9089], ["Nb", 0.9255, 0.5043, 0.9178], ["Nb", 0.0323, 0.8024, 0.8684], ["O", 0.4174, 0.2451, 0.0575], ["Nb", 0.0859, 0.4328, 0.1561], ["O", 0.1279, 0.7444, 0.4209], ["O", 0.8851, 0.2151, 0.6669], ["O", 0.4783, 0.0378, 0.6088], ["O", 0.0364, 0.3724, 0.0234], ["Nb", 0.7652, 0.5063, 0.1911], ["O", 0.4599, 0.5263, 0.4105], ["O", 0.2406, 0.8567, 0.265], ["O", 0.4697, 0.0167, 0.203], ["Si", 0.3, 0.8076, 0.776], ["O", 0.5934, 0.5621, 0.7425]]}, "structure_after_r2scan": {"lattice_angstrom": [[11.366, 0.35, -0.271], [0.35, 11.595, -0.007], [-0.271, -0.007, 11.519]], "sites_fractional": [["O", 0.3492, 0.7021, 0.6786], ["O", 0.4478, 0.7833, 0.1946], ["O", 0.0799, 0.1867, 0.7937], ["Nb", 0.5311, 0.2555, 0.951], ["Nb", 0.2093, 0.2295, 0.3537], ["O", 0.7619, 0.8472, 0.2822], ["Si", 0.9183, 0.2801, 0.3458], ["Nb", 0.7628, 0.1329, 0.1519], ["O", 0.2201, 0.5261, 0.4009], ["O", 0.2918, 0.1265, 0.734], ["Si", 0.3104, 0.8213, 0.1495], ["O", 0.366, 0.706, 0.3927], ["O", 0.6542, 0.5474, 0.0629], ["Nb", 0.3511, 0.0868, 0.0937], ["O", 0.0492, 0.2477, 0.4025], ["O", 0.8301, 0.0282, 0.0706], ["O", 0.8192, 0.2853, 0.4417], ["O", 0.3279, 0.3264, 0.4102], ["O", 0.6656, 0.2127, 0.5908], ["O", 0.2626, 0.7075, 0.0843], ["Nb", 0.3094, 0.028, 0.5989], ["Si", 0.303, 0.5725, 0.6713], ["O", 0.7579, 0.4132, 0.6234], ["O", 0.9209, 0.3564, 0.8323], ["O", 0.0826, 0.5838, 0.2255], ["O", 0.9147, 0.4078, 0.2796], ["O", 0.001, 0.5361, 0.5129], ["O", 0.3067, 0.9111, 0.4768], ["Nb", 0.5922, 0.9061, 0.2329], ["O", 0.3076, 0.9284, 0.063], ["Si", 0.7836, 0.2834, 0.5755], ["O", 0.4802, 0.0442, 0.9786], ["Nb", 0.7404, 0.5701, 0.6728], ["O", 0.1464, 0.342, 0.2343], ["Nb", 0.5962, 0.5867, 0.9059], ["Si", 0.3469, 0.4618, 0.4419], ["Si", 0.217, 0.1841, 0.8394], ["O", 0.6745, 0.208, 0.0154], ["O", 0.6735, 0.5915, 0.2948], ["Nb", 0.0728, 0.6135, 0.3963], ["O", 0.1019, 0.4984, 0.8208], ["O", 0.4409, 0.6282, 0.9563], ["Si", 0.2631, 0.8095, 0.3947], ["Si", 0.9878, 0.2818, 0.7335], ["Nb", 0.4937, 0.6424, 0.3052], ["Si", 0.0466, 0.5116, 0.6568], ["O", 0.7484, 0.9998, 0.6369], ["O", 0.0549, 0.8875, 0.0134], ["O", 0.617, 0.8793, 0.0804], ["O", 0.8569, 0.809, 0.5114], ["O", 0.6706, 0.0528, 0.2506], ["O", 0.2369, 0.9122, 0.6848], ["O", 0.6377, 0.9775, 0.8148], ["O", 0.2393, 0.1197, 0.9626], ["O", 0.697, 0.3429, 0.1958], ["O", 0.543, 0.4057, 0.9198], ["Si", 0.351, 0.5971, 0.0534], ["Nb", 0.7699, 0.7274, 0.3867], ["O", 0.9807, 0.6592, 0.9436], ["O", 0.3239, 0.5075, 0.7932], ["Si", 0.2321, 0.4515, 0.8766], ["O", 0.7198, 0.6321, 0.526], ["O", 0.9245, 0.5655, 0.717], ["O", 0.3664, 0.4883, 0.5786], ["O", 0.2591, 0.314, 0.8629], ["O", 0.586, 0.7805, 0.3626], ["O", 0.8933, 0.1875, 0.2451], ["O", 0.2346, 0.1303, 0.4927], ["O", 0.2709, 0.495, 0.0067], ["O", 0.0539, 0.3695, 0.651], ["O", 0.258, 0.1354, 0.2339], ["O", 0.4171, 0.8624, 0.8265], ["O", 0.8775, 0.489, 0.0761], ["O", 0.9053, 0.651, 0.3359], ["O", 0.4269, 0.5639, 0.1737], ["O", 0.9672, 0.8662, 0.7667], ["O", 0.21, 0.7621, 0.8483], ["Nb", 0.8353, 0.8599, 0.6623], ["Nb", 0.5502, 0.9052, 0.9176], ["O", 0.5427, 0.1909, 0.7937], ["O", 0.7704, 0.5443, 0.8652], ["O", 0.1624, 0.5872, 0.6379], ["O", 0.7521, 0.7478, 0.716], ["Nb", 0.609, 0.094, 0.6824], ["O", 0.6194, 0.7425, 0.9068], ["Nb", 0.9367, 0.5049, 0.9041], ["Nb", 0.0539, 0.7943, 0.8999], ["O", 0.4205, 0.2356, 0.0674], ["Nb", 0.0385, 0.4467, 0.1625], ["O", 0.1396, 0.7544, 0.4337], ["O", 0.8896, 0.218, 0.6542], ["O", 0.4787, 0.0386, 0.6018], ["O", 0.0646, 0.4193, 0.0085], ["Nb", 0.7469, 0.4815, 0.184], ["O", 0.466, 0.5033, 0.3865], ["O", 0.2353, 0.853, 0.2623], ["O", 0.4596, 0.0142, 0.2143], ["Si", 0.3033, 0.8079, 0.7612], ["O", 0.5908, 0.5705, 0.7343]]}, "run_times": ["r²SCAN and HSE06 on the channel's crystal in our DFT code (8 atoms): 44 s on 16 vCPUs (Intel Xeon).", "melt and quench of the insulator on the channel with PET-MAD, 10 runs (236 atoms): 551 to 1,412 s each on 16 vCPUs (AMD EPYC, Intel Xeon).", "r²SCAN relaxation of the stack in our DFT code, 10 runs (236 atoms): 270 to 757 s each on 16 vCPUs (AMD EPYC, Intel Xeon).", "melt, quench and vibrations of the glass with PET-MAD, on its energy's gradient, 6 runs (99 atoms): 3,130 to 3,443 s each on 4 vCPUs (AMD EPYC).", "r²SCAN relaxation of the glass in our DFT code, 6 runs (99 atoms): 164 to 548 s each on 16 vCPUs (AMD EPYC, Intel Xeon).", "levels of the glass in our DFT code, once with HSE06 and twice with dielectric-dependent PBE0, 6 runs (99 atoms): 202 to 544 s each on 16 vCPUs (AMD EPYC, Intel Xeon)."]}